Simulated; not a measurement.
{"formula": "Sr3Rh3Ga8", "space_group": "Immm", "property": "Bader charges", "method": {"name": "r²SCAN, with Bader's analysis of the density", "program": "our DFT code", "known_error": "In our tests on over 100 crystals, our DFT code's and VASP's mean charges of an element differed by 0.01 e in the median, and by about 0.3 e at most, in perchlorates, where our DFT code's match a calculation with all the electrons."}, "notes": ["Sites are numbered by element in the order of the structure's list, and are given only where an element's atoms differ by 0.05 e or more.", "A Bader charge is not an oxidation state: in a salt it's usually smaller, and in an alloy it also counts how the atoms share the space.", "Our own script averages the atoms' charges, and gives any maximum of the density on a bond between two like atoms of a non-metal or metalloid to those atoms.", "Electrons between the atoms, as in an electride, count as an atom's unless the density has a maximum there."], "values": {"mean_charges_e": {"Sr": 1.33, "Rh": -0.85, "Ga": -0.18}, "charges_of_unlike_sites_e": {"Sr1": 1.37, "Sr2": 1.31, "Rh1": -0.73, "Rh2": -0.91, "Ga1": -0.07, "Ga2": -0.29}, "mean_basin_volumes_Å3": {"Sr": 18.2, "Rh": 21.3, "Ga": 20.0}}, "structure": {"cell": {"a": 4.295, "b": 10.178, "c": 12.728}, "sites": [["Sr", "2a", 0, 0, 0], ["Sr", "4i", 0, 0, 0.3199], ["Rh", "2d", 0.5, 0, 0.5], ["Rh", "4h", 0, 0.2239, 0.5], ["Ga", "8l", 0, 0.2911, 0.114], ["Ga", "8l", 0, 0.3465, 0.3278]], "relaxed_in": "r²SCAN", "starting_structure": "a calculated one from the Alexandria database"}, "ground_state": {"method": "r²SCAN", "program": "our DFT code", "energy_above_hull_meV_per_atom": 114, "magnetic_order": "none"}, "run_times": {"this_property": ["Our DFT code, r²SCAN single point with Bader charges (14 atoms, 324 k-points): 26 s on 16 vCPUs (Intel Xeon)."]}}